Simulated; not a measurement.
{"formula": "SiO2", "space_group": "I-43m", "property": "effective masses", "method": {"name": "r²SCAN without spin–orbit coupling or phonons, as the bare bands' conductivity masses, averaged over each edge's carriers at 300 K", "program": "The DFT code and BoltzTraP2 26.3.1", "known_error": "We have no test on bands as narrow as its holes', whose masses depend strongly on the functional, and whose real carriers often hop as small polarons, while in our tests the electrons' masses of 12 semiconductors were 8% off HSE06's."}, "notes": ["The distance to the next band is the least at one k-point, among the states within 0.1 eV of the edge.", "The remaining notes are on the crystal's structure and ground state.", "The gap in r²SCAN is typically 20 to 30% too narrow, by our tests."], "caution": "The crystal's structure or ground state is in some doubt; see the notes after the results.", "values": {"electron_mass_mₑ": 0.63, "electron_density_of_states_mass_mₑ": 0.62, "effective_density_of_conduction_states_at_300_K_per_cm3": 1.2e+19, "conduction_bottom_at": "Γ", "distance_to_the_next_conduction_band_eV": 2.98, "hole_mass_mₑ": 15, "hole_density_of_states_mass_mₑ": 18, "effective_density_of_valence_states_at_300_K_per_cm3": 1.9e+21, "valence_top_at": "H", "distance_to_the_next_valence_band_eV": 0.0}, "measured": ["Measured on SiO2 (amorphous): electron mass 0.5 m_e (film, tunnelling effective mass, thermally grown thin oxide, Fowler-Nordheim tunnelling)."], "structure": {"cell": {"a": 8.774}, "sites": [["Si", "12d", 0.25, 0.5, 0], ["O", "24g", 0.1452, 0.1452, 0.4597]], "relaxed_in": "r²SCAN", "starting_structure": "a calculated one from the Materials Project"}, "ground_state": {"method": "r²SCAN", "program": "dft", "energy_above_hull_meV_per_atom": 16, "magnetic_order": "none"}, "notes_on_the_results": {"notes": ["Three bands meet at the valence top.", "The remaining notes are on the crystal's structure and ground state.", "The crystal lies 16 meV per atom above another structure of this formula, a measured one (COD 9005017) in space group P3_221."]}, "run_times": {"this_property": ["r²SCAN single point with band energies, 2 runs (18 atoms, 3×3×3 k-mesh): 12 s (bands at 16 k-points) and 15 s (bands at 22 k-points) on 4 vCPUs (AMD EPYC).", "r²SCAN single point with band energies, 3 runs (18 atoms, 3×3×3 k-mesh): from 16 s (bands at 95 k-points) to 27 s (bands at 320 k-points) on 16 vCPUs (AMD EPYC), summing to 59 s.", "BoltzTraP2, band interpolation and Boltzmann transport (18 atoms, 5 bands, 93 irreducible k-points): 5 s on 4 vCPUs (Intel Xeon).", "Together these used 18 vCPU-minutes."]}}